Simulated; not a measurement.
{"material": "amorphous SiO₂/largely crystalline HfO₂ with an oxide layer of 75% U and 25% B", "family": "dipole layers between amorphous silica and largely crystalline hafnia", "design": {"dopant": "U", "codopant": "B", "share": 25}, "added_cations_1e14_per_cm2": {"B": 1.81, "U": 5.44}, "method": "Learned potentials made this structure. NEP89 quenched the two films, and PET-MAD relaxed them, and then, with every mass set to 25 u, melted the middle of the stack at 5000 K, held it at 3200 K for 4.5 ps, cooled it to 1400 K in 9 ps and then to 100 K, and relaxed it. r²SCAN at 500 eV (PAW, Γ point, dipole correction) then relaxed it for up to 12 steps, towards 0.12 eV/Å. Atoms tagged 0 stayed where the potentials put them, and those tagged 2 moved as one body. The undoped stacks' and crystalline oxides' values were calculated beforehand in the DFT code, with the same PAW files. A threshold shift is the vacuum step of a blank, which is the same stack with a layer of HfO₂, less this stack's.", "check_against_measurements": "This method missed its check: for six elements, differences between mean shifts were 0.32 V off, where 0.25 was allowed and predicting no change gives 0.44. That supports a large change's direction, and not its size. The other quantities are unchecked. No measured shift was compared for B. No measured shift was compared for U.", "limits": "There is no silicon channel, gate metal or fixed charge, and the layer was put at the interface by hand. The potentials have no explicit long-range electrostatics. PET-MAD's energies favour large dipoles more than r²SCAN's do, so it probably exaggerates differences between layers. The slab's free faces can set its gap. The melt's height is fixed by an assumed volume for each oxide, which the added thickness mostly repeats.", "note": "This is one small glass. Its step scatters from glass to glass by 0.6 to 1.2 V, depending on the layer, so only the mean of many is a prediction. A state's shares are as the DFT code divides it among the atoms, and another division would give other shares.", "zero_of_the_shifts": "The blank only adds HfO₂ to HfO₂, which should shift nothing, yet its vacuum step lies 0.26 ± 0.05 V from that of the stack with no layer, for an unknown cause. So the zero of these shifts is unsure by about that much, and those from the blank were mostly more negative than the measured ones.", "threshold_shift_of_all_cells_V": {"mean": -0.336, "standard_error": 0.064, "cells": 117, "mean_from_the_stack_with_no_layer": -0.076}, "r2SCAN": {"vacuum_step_hafnia_less_silica_eV": -1.054, "slab_gap_eV": 1.337, "highest_filled_state_shares": {"O": 0.95, "Si": 0.0, "Hf": 0.05, "U": 0.0, "B": 0.0}, "lowest_empty_state_shares": {"O": 0.09, "Si": 0.0, "Hf": 0.0, "U": 0.91, "B": 0.0}, "threshold_shift_V": -0.648, "largest_force_left_eV_per_angstrom": 0.169, "dopants": {"B": {"effective_coordination_number": 2.99, "oxygen_bond_angstrom": 1.378, "share_of_its_oxygens_on_Si": 0.33, "share_of_its_oxygens_on_Hf": 0.5}, "U": {"effective_coordination_number": 4.76, "oxygen_bond_angstrom": 2.018, "share_of_its_oxygens_on_Si": 0.43, "share_of_its_oxygens_on_Hf": 0.36}}, "Si_O_Si_bridges": 40, "oxygens_on_one_Si": 16, "O_O_bonds": 0}, "structure_from_the_learned_potentials": {"cell_angstrom": [10.5, 10.5, 30.0], "elements": "O O O O O Si Si Si Si O Si Si O O O O O O O O Si Si O O Si Si O O O O Si O O Si Si O O Si O O Si Si Si Si O Si O O O O O O Si Si O O O Si O O O O O Si O O O O O Si O O Hf O Hf Hf Hf Hf O O O O O O O O O O O Hf O O O O O O O O O O O O O O Hf Hf Hf O O O O O Hf Hf Hf O O O O O Hf Hf Hf Hf Hf Hf O Hf O Hf Hf O O O O O Hf Hf O O Hf O O O O O O U B O O O O O U O U O O O O U O O O O U O O O U O B", "tags": "01101001111001001110010101100011110000111111101110000111000000000011100122111121112121122122212112121221121221212121121212212222112211112122211211111111111111111111111111111", "positions_angstrom": [[1.5, 6.109, 8.725], [6.36, 0.988, 13.85], [0.067, 7.557, 12.824], [9.453, 1.032, 5.398], [0.219, 9.916, 17.892], [4.208, 8.184, 6.403], [9.647, 2.476, 6.193], [5.64, 7.753, 13.861], [9.577, 7.962, 11.633], [3.961, 10.034, 11.1], [7.122, 4.007, 9.594], [3.072, 6.487, 8.591], [7.533, 4.379, 8.094], [9.277, 4.671, 11.988], [8.498, 3.562, 5.779], [2.8, 2.696, 7.717], [2.096, 1.335, 9.943], [1.277, 4.973, 11.214], [8.23, 7.102, 11.706], [9.347, 2.106, 7.756], [7.524, 4.675, 6.508], [10.339, 4.396, 10.805], [7.769, 8.031, 7.836], [5.678, 3.295, 9.725], [6.704, 9.218, 7.866], [0.026, 6.641, 9.034], [7.368, 5.37, 13.489], [3.265, 4.152, 5.632], [8.193, 6.123, 6.123], [9.105, 8.671, 5.596], [2.053, 4.49, 12.566], [4.108, 2.349, 11.378], [9.252, 0.583, 9.899], [5.686, 2.355, 11.056], [9.963, 10.041, 5.909], [0.976, 9.902, 5.39], [5.645, 8.907, 6.681], [2.952, 1.328, 8.581], [6.199, 0.834, 10.776], [5.257, 7.068, 12.426], [7.922, 5.559, 11.985], [3.801, 6.625, 11.776], [9.154, 1.866, 10.893], [7.653, 4.417, 14.781], [9.806, 5.247, 9.51], [2.338, 2.895, 6.16], [8.922, 1.476, 12.444], [3.677, 6.664, 10.138], [7.045, 5.199, 10.673], [3.351, 7.867, 7.756], [0.69, 3.065, 6.028], [9.98, 10.101, 7.531], [4.397, 5.188, 6.271], [5.122, 10.356, 10.024], [5.899, 9.144, 9.294], [6.36, 2.919, 12.42], [5.934, 4.643, 6.068], [2.359, 10.478, 6.005], [3.961, 5.355, 7.839], [3.424, 9.337, 5.583], [2.252, 0.192, 7.637], [2.692, 1.472, 5.41], [4.458, 0.77, 8.845], [8.807, 7.499, 6.73], [10.143, 7.243, 7.593], [4.354, 6.725, 5.656], [10.299, 7.775, 10.178], [10.473, 2.794, 10.666], [8.028, 2.827, 10.228], [9.003, 0.622, 8.313], [7.481, 0.161, 7.883], [2.72, 7.589, 12.515], [3.889, 4.966, 24.182], [5.039, 3.215, 24.606], [4.672, 0.027, 18.571], [1.377, 0.731, 17.011], [0.631, 8.416, 19.714], [7.413, 1.557, 20.302], [10.289, 3.224, 24.61], [5.923, 1.383, 19.021], [6.63, 6.644, 20.98], [1.472, 3.109, 20.959], [2.597, 3.222, 24.557], [5.941, 5.451, 18.375], [5.36, 4.966, 22.792], [9.147, 4.178, 18.418], [4.606, 1.226, 16.654], [5.358, 8.468, 22.79], [10.286, 10.224, 24.605], [2.427, 4.893, 20.454], [7.844, 10.222, 24.556], [7.886, 8.472, 22.598], [5.36, 1.469, 22.787], [0.056, 7.178, 18.174], [2.594, 10.219, 24.553], [1.118, 1.792, 15.281], [9.196, 8.584, 19.989], [2.638, 1.474, 22.598], [7.88, 10.292, 18.551], [2.636, 8.473, 22.593], [3.613, 6.763, 17.344], [5.036, 10.218, 24.603], [5.034, 6.716, 24.605], [10.281, 9.724, 14.514], [7.281, 8.391, 20.305], [1.224, 10.224, 23.08], [8.874, 5.895, 17.544], [7.887, 4.97, 22.601], [10.285, 6.721, 24.606], [2.176, 4.326, 16.285], [7.842, 6.725, 24.556], [3.945, 10.468, 20.543], [6.478, 3.218, 23.08], [2.393, 1.308, 20.504], [1.228, 3.225, 23.082], [6.836, 10.223, 21.023], [9.12, 2.038, 19.417], [7.889, 1.474, 22.599], [2.56, 8.623, 19.066], [7.846, 3.222, 24.557], [5.585, 4.937, 20.197], [3.887, 8.467, 24.179], [9.137, 8.471, 24.184], [1.746, 6.177, 17.194], [6.474, 6.718, 23.081], [9.14, 4.971, 24.185], [2.593, 6.723, 24.549], [3.892, 1.468, 24.181], [4.394, 8.879, 14.086], [5.485, 7.068, 17.223], [6.475, 10.22, 23.08], [0.109, 8.473, 22.794], [4.022, 6.313, 20.55], [5.331, 8.598, 19.395], [8.149, 0.164, 15.657], [3.537, 5.106, 12.348], [9.141, 1.473, 24.185], [3.651, 8.295, 20.612], [0.11, 1.477, 22.794], [2.638, 4.968, 22.596], [1.223, 6.722, 23.077], [5.619, 6.903, 15.228], [5.354, 9.264, 16.903], [0.108, 4.972, 22.792], [0.08, 2.443, 17.545], [7.552, 7.488, 18.222], [1.198, 10.274, 20.878], [0.541, 3.699, 15.451], [9.634, 2.883, 18.48], [10.39, 5.477, 16.271], [9.002, 9.452, 11.989], [9.108, 3.618, 14.744], [1.25, 4.959, 13.872], [2.715, 1.048, 18.488], [1.523, 8.603, 13.92], [2.549, 10.031, 15.852], [4.612, 10.49, 15.247], [1.424, 10.06, 12.508], [6.96, 8.721, 13.84], [3.594, 0.963, 13.75], [1.613, 7.412, 15.369], [8.698, 9.205, 17.33], [3.981, 3.724, 20.122], [1.927, 2.864, 12.681], [1.574, 5.052, 18.752], [6.582, 3.188, 14.75], [2.682, 1.082, 11.91], [6.641, 3.295, 20.928], [9.014, 7.911, 16.098], [7.634, 5.292, 16.128], [8.418, 10.296, 13.749], [1.411, 6.939, 20.913], [6.419, 2.357, 13.673]]}, "structure_after_r2SCAN": {"cell_angstrom": [10.5, 10.5, 30.0], "elements": "O O O O O Si Si Si Si O Si Si O O O O O O O O Si Si O O Si Si O O O O Si O O Si Si O O Si O O Si Si Si Si O Si O O O O O O Si Si O O O Si O O O O O Si O O O O O Si O O Hf O Hf Hf Hf Hf O O O O O O O O O O O Hf O O O O O O O O O O O O O O Hf Hf Hf O O O O O Hf Hf Hf O O O O O Hf Hf Hf Hf Hf Hf O Hf O Hf Hf O O O O O Hf Hf O O Hf O O O O O O U B O O O O O U O U O O O O U O O O O U O O O U O B", "tags": "01101001111001001110010101100011110000111111101110000111000000000011100122111121112121122122212112121221121221212121121212212222112211112122211211111111111111111111111111111", "positions_angstrom": [[1.5, 6.109, 8.725], [6.284, 1.021, 13.83], [-0.035, 7.604, 12.892], [9.453, 1.032, 5.398], [-0.033, 10.118, 17.602], [4.208, 8.184, 6.403], [9.647, 2.476, 6.193], [5.533, 7.782, 13.829], [9.532, 7.965, 11.631], [3.954, 10.05, 11.103], [7.083, 4.012, 9.575], [3.072, 6.487, 8.591], [7.533, 4.379, 8.094], [9.237, 4.69, 11.953], [8.498, 3.562, 5.779], [2.8, 2.696, 7.717], [2.061, 1.353, 9.923], [1.239, 4.984, 11.186], [8.187, 7.11, 11.678], [9.347, 2.106, 7.756], [7.524, 4.675, 6.508], [10.303, 4.406, 10.779], [7.769, 8.031, 7.836], [5.647, 3.288, 9.695], [6.704, 9.218, 7.866], [0.026, 6.643, 9.032], [7.33, 5.39, 13.463], [3.265, 4.152, 5.632], [8.193, 6.123, 6.123], [9.105, 8.671, 5.596], [2.03, 4.492, 12.52], [4.117, 2.326, 11.35], [9.236, 0.587, 9.9], [5.703, 2.357, 11.032], [9.963, 10.041, 5.909], [0.976, 9.902, 5.39], [5.645, 8.907, 6.681], [2.952, 1.328, 8.581], [6.203, 0.831, 10.764], [5.191, 7.082, 12.4], [7.88, 5.567, 11.958], [3.76, 6.602, 11.744], [9.109, 1.872, 10.883], [7.661, 4.466, 14.766], [9.785, 5.253, 9.48], [2.338, 2.895, 6.16], [8.848, 1.477, 12.43], [3.677, 6.669, 10.12], [6.998, 5.207, 10.649], [3.351, 7.867, 7.756], [0.69, 3.065, 6.028], [9.98, 10.101, 7.531], [4.397, 5.188, 6.271], [5.127, 10.355, 10.016], [5.894, 9.137, 9.294], [6.336, 2.948, 12.402], [5.934, 4.643, 6.068], [2.359, 10.478, 6.005], [3.961, 5.355, 7.839], [3.424, 9.337, 5.583], [2.252, 0.192, 7.637], [2.692, 1.472, 5.41], [4.458, 0.77, 8.845], [8.807, 7.499, 6.73], [10.143, 7.243, 7.593], [4.354, 6.725, 5.656], [10.299, 7.757, 10.205], [10.422, 2.801, 10.653], [7.968, 2.821, 10.229], [9.003, 0.622, 8.313], [7.481, 0.161, 7.883], [2.618, 7.515, 12.462], [3.632, 4.904, 24.063], [4.782, 3.153, 24.488], [4.587, 0.099, 18.481], [1.288, 0.873, 16.871], [0.29, 8.345, 20.0], [7.231, 1.537, 20.214], [10.032, 3.163, 24.492], [5.676, 1.533, 18.996], [6.362, 6.62, 20.857], [1.205, 3.04, 20.806], [2.34, 3.161, 24.438], [5.717, 5.447, 18.31], [5.103, 4.905, 22.674], [9.067, 4.254, 18.356], [4.501, 1.279, 16.554], [5.102, 8.406, 22.671], [10.029, 10.162, 24.487], [2.153, 4.828, 20.356], [7.587, 10.16, 24.437], [7.629, 8.41, 22.48], [5.103, 1.408, 22.669], [-0.289, 7.407, 18.253], [2.337, 10.158, 24.434], [1.246, 2.106, 15.299], [8.906, 8.848, 19.951], [2.381, 1.413, 22.479], [7.492, 10.342, 18.481], [2.38, 8.412, 22.475], [3.504, 6.992, 17.25], [4.779, 10.157, 24.484], [4.777, 6.655, 24.486], [10.252, 9.891, 14.461], [7.01, 8.387, 20.209], [0.968, 10.163, 22.961], [8.735, 5.979, 17.534], [7.63, 4.909, 22.482], [10.028, 6.659, 24.488], [2.15, 4.707, 16.295], [7.586, 6.663, 24.437], [3.702, 10.373, 20.374], [6.221, 3.157, 22.962], [2.189, 1.289, 20.388], [0.971, 3.163, 22.963], [6.496, 10.204, 20.893], [8.912, 2.087, 19.301], [7.632, 1.412, 22.481], [2.111, 8.305, 19.02], [7.589, 3.16, 24.439], [5.328, 4.884, 20.115], [3.63, 8.406, 24.06], [8.88, 8.41, 24.065], [1.579, 6.641, 17.354], [6.217, 6.656, 22.963], [8.883, 4.909, 24.066], [2.336, 6.662, 24.43], [3.635, 1.406, 24.063], [4.239, 8.864, 14.055], [5.377, 7.086, 17.183], [6.218, 10.158, 22.962], [-0.148, 8.412, 22.675], [3.738, 6.272, 20.476], [5.078, 8.544, 19.211], [8.051, 0.195, 15.601], [3.526, 5.074, 12.292], [8.884, 1.412, 24.066], [3.451, 8.25, 20.45], [-0.147, 1.415, 22.675], [2.381, 4.907, 22.477], [0.966, 6.661, 22.959], [5.54, 6.933, 15.184], [5.296, 9.354, 16.798], [-0.148, 4.911, 22.673], [0.041, 2.536, 17.565], [7.377, 7.551, 18.19], [0.989, 10.226, 20.766], [0.562, 3.988, 15.577], [9.515, 2.946, 18.43], [10.327, 5.777, 16.322], [8.932, 9.457, 11.968], [9.164, 3.788, 14.766], [1.266, 4.977, 13.83], [2.597, 1.034, 18.384], [1.512, 8.644, 13.86], [2.496, 10.107, 15.772], [4.56, 10.514, 15.18], [1.398, 9.986, 12.421], [6.81, 8.801, 13.782], [3.502, 0.992, 13.697], [1.516, 7.54, 15.348], [8.56, 9.304, 17.344], [3.719, 3.668, 20.023], [1.906, 2.864, 12.573], [1.399, 5.242, 18.645], [6.656, 3.183, 14.732], [2.659, 1.096, 11.861], [6.426, 3.263, 20.825], [8.82, 8.036, 16.041], [7.54, 5.351, 16.103], [8.379, 10.285, 13.732], [0.977, 6.719, 20.892], [6.42, 2.382, 13.652]]}, "run_times": ["melt and quench of 2 cells with the learned potential PET-MAD, 64 runs (173 atoms): 2,401 to 6,276 s each on 4 vCPUs (AMD EPYC, Intel Xeon).", "r²SCAN relaxation, 126 runs (173 atoms): 574 to 7,458 s each on 16 vCPUs (AMD EPYC, Intel Xeon).", "HSE06 single point, 4 runs (173 atoms): 693 to 2,666 s each on 16 vCPUs (AMD EPYC, Intel Xeon)."]}